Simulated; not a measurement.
{"formula": "Mn2FeSi", "space_group": "Pmmm", "property": "electric field gradients and quadrupole couplings", "method": {"name": "r²SCAN", "program": "dft", "known_error": "In our tests on 74 crystals, none a known magnet or with a U, 83 quadrupole couplings lay typically 10% from the measured ones, but small ones can be far off, and in four salts with nearly degenerate d orbitals Fe's Mössbauer splittings were mostly 1.6 to 3 times too large."}, "notes": ["The gradients are for atoms at rest. Vzz is the tensor's principal value of largest size. A coupling is the size of eQVzz/h, for the isotope's tabulated quadrupole moment Q (Stone, IAEA, INDC(NDS)-0833, 2021). A site's number counts its element's sites in the structure's order.", "The gradients are those of the magnetic state, whose order, uneven filling of the orbitals or slight distortion can give a site a gradient or an asymmetry that the structure's symmetry forbids. Where it makes a site's atoms differ, the largest is given. An NQR line leaves out the hyperfine field of that order, which would split it.", "The remaining notes are on the crystal's structure and ground state.", "r²SCAN puts the magnetic metals Cr, Fe and Co too low in energy beside many of their compounds, so one that has been made can seem unstable, most of all where that element is among its competing phases.", "r²SCAN can give a metal moments that are too large, or that the real one lacks, and can choose the wrong order.", "r²SCAN's large moments on Mn made several metals' volumes over 5% too large in our tests."], "caution": "Some of these results are doubtful; see the notes after them.", "values": {"sites": {"Mn1": {"Vzz_1e21_V_per_m2": -4.38, "asymmetry": 0.17, "Vzz_axis": "along a", "isotope": "55Mn", "quadrupole_coupling_size_MHz": 35.0, "highest_NQR_line_MHz": 10.4}, "Mn2": {"Vzz_1e21_V_per_m2": -4.82, "asymmetry": 0.14, "Vzz_axis": "along b", "isotope": "55Mn", "quadrupole_coupling_size_MHz": 38.5, "highest_NQR_line_MHz": 11.5}, "Fe": {"Vzz_1e21_V_per_m2": -4.26, "asymmetry": 0.12}, "Si": {"Vzz_1e21_V_per_m2": 0.74, "asymmetry": 0.81}}}, "structure": {"cell": {"a": 3.627, "b": 3.794, "c": 3.528}, "sites": [["Mn", "1a", 0, 0, 0], ["Mn", "1f", 0.5, 0.5, 0], ["Fe", "1d", 0.5, 0, 0.5], ["Si", "1g", 0, 0.5, 0.5]], "relaxed_in": "r²SCAN", "starting_structure": "a calculated one from the Alexandria database"}, "ground_state": {"method": "r²SCAN", "program": "dft", "energy_above_hull_meV_per_atom": 52, "magnetic_order": "antiferromagnetic"}, "notes_on_the_results": {"notes": ["By Löwdin's projections, Mn1's d orbitals hold 5.81 electrons, and dxy + dx²−y² − (dxz + dyz)/2 − dz² is −0.06, with z along the axis of Vzz; Mn2's d orbitals hold 5.76 electrons, and dxy + dx²−y² − (dxz + dyz)/2 − dz² is −0.04, with z along the axis of Vzz. These counts move charge from anions to cations, so they compare only between sites with like neighbours, and to about 0.03 electron. A positive imbalance makes Vzz more positive, but uneven p orbitals, which aren't counted, often outweigh it.", "At Fe and Si, a coarser mesh of k-points may change the gradient by up to a quarter, or by 0.04 × 10²¹ V/m² where it is small.", "Where the asymmetry is near 1, Vzz's sign and axis say little.", "The remaining notes are on the crystal's structure and ground state.", "The crystal's relaxation moved far from the starting structure.", "In its magnetic order, a distortion shifts atoms by up to 0.07 Å, which is averaged out in the structure that is given."]}, "run_times": {"this_property": ["r²SCAN single point with electric field gradients, 2 runs (8 atoms, spin-polarised): 52 s (1,890 k-points) and 78 s (4,046 k-points) on 16 vCPUs (AMD EPYC).", "r²SCAN single point (8 atoms, 2,304 k-points, spin-polarised): 65 s on 16 vCPUs (AMD EPYC).", "Together these used 52 vCPU-minutes."]}}